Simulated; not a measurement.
{"formula": "CoTaWO6", "space_group": "P4_2nm", "property": "effective masses", "method": {"name": "r²SCAN+U without spin–orbit coupling or phonons, as the bare bands' conductivity masses, averaged over each edge's carriers at 300 K", "program": "The DFT code and BoltzTraP2 26.3.1"}, "notes": ["A carrier's mass is the harmonic mean over directions.", "The distance to the next band is the least at one k-point, among the states within 0.1 eV of the edge.", "Spin–orbit coupling on its heavy atoms can change the masses markedly.", "The moments are held in their order, which a real crystal may have lost at 300 K. Another order, even of nearly the same energy, can halve or double a heavy mass.", "Values are capped at 50 mₑ. A heavier mass is only rough, and the interpolation's noise can make it far too light.", "These masses can depend strongly on the U, and with the same U two codes differed by a quarter in one of our tests. Real carriers in such a crystal may hop as small polarons, which are left out.", "The remaining notes are on the crystal's structure and ground state.", "The gap in r²SCAN+U may be too narrow, but a U on Mo or W can also open a gap in a crystal that is really a metal.", "The magnetic orders were compared without spin–orbit coupling, which is strong on W, and can change which is lowest.", "r²SCAN+U can choose the wrong magnetic order, or give one to a crystal that really has none."], "caution": "Some of these results are doubtful; see the notes after them.", "values": {"electron_mass_mₑ": 3.7, "electron_masses_by_direction_mₑ": {"in the ab plane": 3.4, "along c": 4.6}, "electron_density_of_states_mass_mₑ": 7.8, "effective_density_of_conduction_states_at_300_K_per_cm3": 5.5e+20, "distance_to_the_next_conduction_band_of_its_spin_eV": 0.0, "hole_mass_mₑ": 7.4, "hole_masses_by_direction_mₑ": {"in the ab plane": 5.0, "along c": "over 50"}, "hole_density_of_states_mass_mₑ": 14, "effective_density_of_valence_states_at_300_K_per_cm3": 1.3e+21, "distance_to_the_next_valence_band_of_its_spin_eV": 0.0}, "structure": {"cell": {"a": 4.673, "c": 9.316}, "sites": [["Co", "2a", 0, 0, 0], ["Ta", "2a", 0, 0, 0.3369], ["W", "2a", 0, 0, 0.6662], ["O", "4c", 0.1923, 0.1923, 0.4979], ["O", "4c", 0.204, 0.204, 0.8247], ["O", "4c", 0.2109, 0.2109, 0.1763]], "relaxed_in": "r²SCAN+U (U = 2.3 eV on Co and 3 eV on W)", "starting_structure": "a calculated one from the Alexandria database"}, "ground_state": {"method": "r²SCAN+U", "program": "dft", "energy_above_hull_meV_per_atom": 15, "magnetic_order": "antiferromagnetic"}, "notes_on_the_results": {"notes": ["Holes: 5.04 mₑ in the ab plane and 160 along c, with a harmonic mean of 7.45. Their density-of-states mass, with all bands and valleys, is 14.2 mₑ. At the edge's own wavevector, the next band of its spin lies 0.02 eV lower. Among the states within 0.1 eV of the edge, that vertical distance falls to zero.", "The magnetic cell is twice as large as the crystal's primitive cell. That folds the bands, so the next band can be the same one, brought from another wavevector.", "The remaining notes are on the crystal's structure and ground state.", "The lowest calculated mixture of competing phases rests on the fitted energy of Co, with which that metal's compounds are usually off by 0.1 eV for each of its atoms, and seldom by over 0.3. Alloys and other metal-rich compounds of Co are left out in r²SCAN+U, and one of them might lower the mixture."], "on_the_method": {"known_error": "We have no test on magnets or on bands as narrow as its electrons' and holes', whose masses depend strongly on the functional and the U, and whose real carriers often hop as small polarons."}}, "run_times": {"this_property": ["r²SCAN+U single point with band energies, 6 runs (36 atoms, 100 k-points, spin-polarised): from 25 s (bands at 2 k-points) to 5.8 min (bands at 320 k-points) on 16 vCPUs (AMD EPYC), summing to 18 min.", "BoltzTraP2, band interpolation and Boltzmann transport (36 atoms, 14 bands, 291 irreducible k-points): 5 s on 4 vCPUs (AMD EPYC).", "Together these used 4.7 vCPU-hours."]}}